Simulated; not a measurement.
{"formula": "Cd3Te2S", "space_group": "P3m1", "property": "electronic permittivity and Born charges", "method": {"name": "HSE06 perturbation theory, with the ions held, on the structure from r²SCAN+rVV10", "program": "dft", "known_error": "In our tests of HSE06 on 19 crystals without moments, the electronic permittivity was typically 2% from the measured one, and at worst 35% too low."}, "notes": ["The structure's stability wasn't tested in HSE06.", "The remaining notes are on the crystal's structure and ground state.", "The ground state's two gaps alone don't show whether spin–orbit coupling has inverted the bands.", "Without spin–orbit coupling, a narrow gap in r²SCAN+rVV10 of a compound of Sb, Te, Hg or Tl can be too wide as well as too narrow.", "With spin–orbit coupling a gap in r²SCAN+rVV10 is usually too narrow, unless the bands are inverted, so it needn't be nearer the real one than the gap without."], "caution": "Some of these results are doubtful; see the notes after them.", "values": {"electronic_permittivity": null, "refractive_index": null, "principal_refractive_indices": null, "birefringence": null, "reflectance_below_the_gap": null, "electronic_polarisability_Å3_per_formula_unit": null, "electronic_permittivity_tensor": null, "born_charges_e": null}, "structure": {"cell": {"a": 4.448, "c": 10.931}, "sites": [["Cd", "1a", 0, 0, 0], ["Cd", "1b", "1/3", "2/3", 0.356], ["Cd", "1c", "2/3", "1/3", 0.6456], ["Te", "1a", 0, 0, 0.7436], ["Te", "1b", "1/3", "2/3", 0.0978], ["S", "1c", "2/3", "1/3", 0.4141]], "relaxed_in": "r²SCAN+rVV10", "starting_structure": "a calculated one from the Alexandria database"}, "ground_state": {"method": "r²SCAN+rVV10", "program": "dft", "energy_above_hull_meV_per_atom": 45, "magnetic_order": "none"}, "notes_on_the_results": {"notes": ["The numbers that follow are only as calculated, and are too unsure to count as results. The response to a field didn't converge with the k-points of our usual mesh, and no finer one was run.", "Electronic permittivity ε∞, with the ions held: 6.31 in the plane of a and b and 6.41 along c, with a mean of 6.34. Well below the gap and above the vibrations, the mean gives a refractive index of 2.518, and the birefringence is 0.020, with the higher index for a field along c.", "Born charges in e, as means over directions: Cd1 +2.06, Cd2 +2.38, Cd3 +2.20, Te1 −2.04, Te2 −2.03, S −2.57.", "Where the gap without exact exchange is narrow or closed, as it is here, HSE06's electronic permittivity can be far off.", "Spin–orbit coupling may invert the bands, and these values, which leave it out, could then be far off."]}, "run_times": {"this_property": ["HSE06 single point (6 atoms, 50 k-points): 18 s on 16 vCPUs (AMD EPYC).", "HSE06 DFPT permittivity and Born charges with their ground state (6 atoms, 50 k-points): 5.2 min on 16 vCPUs (AMD EPYC).", "Together these used 89 vCPU-minutes."]}}